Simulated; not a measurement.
{"formula": "CsZnScF6", "space_group": "Imma", "property": "effective masses", "method": {"name": "r²SCAN without spin–orbit coupling or phonons, as the bare bands' conductivity masses, averaged over each edge's carriers at 300 K", "program": "The DFT code and BoltzTraP2 26.3.1"}, "notes": ["A carrier's mass is the harmonic mean over directions.", "The distance to the next band is the least at one k-point, among the states within 0.1 eV of the edge.", "A density-of-states mass gives the effective density of states at 300 K, and can lie under the conductivity mass where a band isn't parabolic.", "Coordinates of k are in the reciprocal axes of the conventional cell.", "The remaining notes are on the crystal's structure and ground state.", "The gap of a halide in r²SCAN is typically 25 to 35% too narrow, by our tests."], "caution": "Some of these results are doubtful; see the notes after them.", "values": {"electron_mass_mₑ": 4.0, "electron_masses_by_direction_mₑ": {"along b": 2.1, "along c": 6.9, "along a": 7.2}, "electron_density_of_states_mass_mₑ": 2.9, "effective_density_of_conduction_states_at_300_K_per_cm3": 1.3e+20, "conduction_bottom_at": "Γ", "distance_to_the_next_conduction_band_eV": 0.0, "hole_mass_mₑ": 3.3, "hole_masses_by_direction_mₑ": {"along a": 1.2, "along b": 29, "along c": 33}, "hole_density_of_states_mass_mₑ": 5.5, "effective_density_of_valence_states_at_300_K_per_cm3": 3.2e+20, "valence_top_at": "zone-boundary point k = (0, 0, 1)", "distance_to_the_next_valence_band_eV": 0.63}, "structure": {"cell": {"a": 7.388, "b": 7.639, "c": 10.675}, "sites": [["Cs", "4e", 0, 0.25, 0.6023], ["Zn", "4c", 0.25, 0.25, 0.25], ["Sc", "4a", 0, 0, 0], ["F", "4e", 0, 0.25, 0.3141], ["F", "4e", 0, 0.25, 0.9319], ["F", "16j", 0.1964, 0.0573, 0.1217]], "relaxed_in": "r²SCAN", "starting_structure": "a calculated one from the Alexandria database"}, "ground_state": {"method": "r²SCAN", "program": "dft", "energy_above_hull_meV_per_atom": 0, "magnetic_order": "none"}, "notes_on_the_results": {"on_the_method": {"known_error": "We have no test on bands as narrow as its electrons' and holes', whose masses depend strongly on the functional, and whose real carriers often hop as small polarons."}}, "run_times": {"this_property": ["r²SCAN single point with band energies, 6 runs (18 atoms, 3×3×3 k-mesh): from 5 s (bands at 54 k-points) to 29 s (bands at 320 k-points) on 16 vCPUs, summing to 1.7 min.", "BoltzTraP2, band interpolation and Boltzmann transport (18 atoms, 8 bands, 551 irreducible k-points): 25 s on 4 vCPUs (Intel Xeon).", "Together these used 29 vCPU-minutes."]}}